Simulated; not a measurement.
{"formula": "Y5IrAu2", "space_group": "Pbam", "property": "Bader charges", "method": {"name": "r²SCAN, with Bader's analysis of the density", "program": "our DFT code", "known_error": "In our tests on over 100 crystals, our DFT code's and VASP's mean charges of an element differed by 0.01 e in the median, and by about 0.3 e at most, in perchlorates, where our DFT code's match a calculation with all the electrons."}, "notes": ["A Bader charge is not an oxidation state: in a salt it's usually smaller, and in an alloy it also counts how the atoms share the space.", "Our own script averages the atoms' charges, and gives any maximum of the density on a bond between two like atoms of a non-metal or metalloid to those atoms.", "Electrons between the atoms, as in an electride, count as an atom's unless the density has a maximum there.", "The values leave out spin–orbit coupling."], "caution": "The crystal's structure or ground state is in some doubt; see the notes after the results.", "structure": {"cell": {"a": 7.33, "b": 11.695, "c": 4.72}, "sites": [["Y", "2a", 0, 0, 0], ["Y", "4g", 0.1544, 0.2955, 0], ["Y", "4h", 0.1798, 0.5863, 0.5], ["Ir", "2c", 0, 0.5, 0], ["Au", "4h", 0.0645, 0.8374, 0.5]], "relaxed_in": "r²SCAN", "starting_structure": "a calculated one from the Alexandria database"}, "values": {"mean_charges_e": {"Y": 1.55, "Ir": -3.02, "Au": -2.36}, "mean_basin_volumes_Å3": {"Y": 17.4, "Ir": 39.8, "Au": 37.7}}, "ground_state": {"method": "r²SCAN", "program": "our DFT code", "energy_above_hull_meV_per_atom": 13, "magnetic_order": "none"}, "notes_on_the_results": {"notes": ["The remaining notes are on the crystal's structure and ground state.", "Another structure of this formula, one built by analogy with a form of Ce₅IrGe₂, in space group Pnma, lies 13 meV per atom below the crystal."]}, "run_times": {"this_property": ["Our DFT code, r²SCAN single point with Bader charges (16 atoms, 210 k-points): 37 s on 16 vCPUs (Intel Xeon)."]}}